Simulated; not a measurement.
{"formula": "MnGaCr4S8", "space_group": "F-43m", "property": "lattice thermal conductivity", "of": {"temperature_K": 600}, "method": {"name": "the phonons' Boltzmann equation with three-phonon, four-phonon and isotope scattering but none by electrons or spins, and wave-like tunnelling between branches, on forces from r²SCAN", "program": "The DFT code, phono3py 4.13 and FourPhonon 1.3, with our own scripts for the force constants", "known_error": "In our test on six metals, against the lattice's part in published calculations that have the electrons' scattering, three came within 15% and three were about 2 to 4 times too high, and four carbides and nitrides that we checked for their high values were 4 to 9 times too high."}, "notes": ["The crystal is taken as perfectly ordered, and any mixing of its elements on one kind of site, as in a solid solution, would usually lower the conductivity, and greatly if their masses differ widely.", "The conductivity is a mean over directions, for the perfect lattice as it is at 0 K, whether or not that survives to this temperature.", "The force constants were fitted to the forces in 56 randomly displaced supercells, without the long-range forces of Born charges, which need a gap.", "The forces are those of the ferrimagnetic state that was calculated, at 0 K. Heat that the spins carry is left out, and so is their scattering of phonons. That scattering would lower the lattice's part, above all where the spins are disordered.", "In r²SCAN the crystal has no gap, or one of under 0.1 eV. Heat that electrons carry, which is most of a good metal's, is left out, and so is their scattering of phonons. In our test, InAs, InSb and black phosphorus, whose calculated gaps are under 0.1 eV, came within 13% of their measured conductivities. Cu, TiC and θ-TaN came within 15% of the lattice's part in published calculations that have that scattering, but W was 4 times as high. Al was about 2 to 3.5 times as high as published even without it. TiN, HfN, TaC and NbC, which were checked for their high values, were 4 to 9 times as high as published lattice parts.", "The strongest bonds set the cubic forces' share, which says little of a loosely held atom.", "The carriers' medians are weighted by the heat that each mode carries, and that of the free path needn't be the product of the other two. These medians follow whichever modes still carry the heat, so more scattering can raise them.", "Branches are counted from the lowest at each wavevector.", "The phonons' mesh has 729 wavevectors, and a listed mode's share of the heat is that of all its equivalent wavevectors together. The modes nearest Γ also stand for the longer waves that the mesh misses, so their shares, and those of the lowest frequencies, depend on the mesh.", "Tunnelling between branches is in the conductivity, and is left out of the shares of the heat and of the medians.", "An element's sites are numbered in the order in which the structure lists them.", "The heat capacity and the diffusivity too are the vibrations' alone.", "The supercells' electrons are smeared by 0.2 eV, which weakens any anomaly that comes from the Fermi surface.", "Wavevectors q are in the reciprocal axes of the conventional cell.", "The remaining notes are on the crystal's structure and ground state.", "Without a U, r²SCAN can turn an insulating sulfide or selenide with moments into a metal, as r²SCAN did GaV₄S₈ in our tests, though most such metals had no gap in HSE06 either.", "r²SCAN can give a metal moments that are too large, or that the real one lacks, and can choose the wrong order."], "caution": "Some of these results are doubtful; see the notes after them.", "structure": {"cell": {"a": 10.06}, "sites": [["Mn", "4a", 0, 0, 0], ["Ga", "4c", 0.25, 0.25, 0.25], ["Cr", "16e", 0.6277, 0.6277, 0.6277], ["S", "16e", 0.3841, 0.3841, 0.3841], ["S", "16e", 0.8648, 0.8648, 0.8648]], "relaxed_in": "r²SCAN", "starting_structure": "a guess, made by putting other elements into another crystal's structure, and relaxing or resizing it with learned potentials"}, "values": {"conductivity_W_per_m_K": 5.0, "isotopically_pure_conductivity_W_per_m_K": 5.0, "conductivity_in_100_nm_grains_W_per_m_K": 3.2, "frequency_below_which_heat_is_carried_in_100_nm_grains_cm-1": {"50%": 71, "90%": 183}, "percent_of_heat_by_the_lowest_three_branches_in_100_nm_grains": 74, "lattice_thermal_diffusivity_mm2_per_s": 2.3, "isochoric_heat_capacity_MJ_per_m3_K": 2.21, "heat_carriers": {"median_free_path_nm": 48, "median_speed_km_per_s": 3.1, "median_lifetime_ps": 11, "percent_of_heat_capacity_that_carries_half_the_heat": 0.65}, "frequency_below_which_heat_is_carried_cm-1": {"50%": 60, "90%": 151}, "percent_of_heat_by_frequency_cm-1": {"0 to 20": 7, "20 to 40": 25, "40 to 60": 17, "60 to 80": 22, "80 to 100": 10, "100 to 120": 4, "120 to 140": 3, "140 to 160": 4, "160 to 180": 1, "180 to 200": 2, "over 200": 5}, "percent_of_heat_by_branch": {"1": 22, "2": 31, "3": 30, "4": 1, "5": 2, "6": 0, "7 to 42": 13}, "modes_that_carry_the_most_heat": [{"branch": 3, "at": "q = (1/9, 1/9, 1/9)", "equivalent_wavevectors": 8, "frequency_cm-1": 39, "speed_km_per_s": 6.1, "lifetime_ps": 41, "percent_of_heat": 10.5}, {"branch": 3, "at": "q = (2/9, 0, 0)", "equivalent_wavevectors": 6, "frequency_cm-1": 42, "speed_km_per_s": 5.6, "lifetime_ps": 26, "percent_of_heat": 4.0}, {"branch": 3, "at": "q = (1/3, 1/9, 1/9)", "equivalent_wavevectors": 24, "frequency_cm-1": 71, "speed_km_per_s": 5.5, "lifetime_ps": 9.0, "percent_of_heat": 4.0}, {"branch": 3, "at": "q = (2/9, 2/9, 0)", "equivalent_wavevectors": 12, "frequency_cm-1": 62, "speed_km_per_s": 5.6, "lifetime_ps": 16, "percent_of_heat": 3.9}, {"branch": 1, "at": "q = (1/9, 1/9, 1/9)", "equivalent_wavevectors": 8, "frequency_cm-1": 19, "speed_km_per_s": 3.0, "lifetime_ps": 61, "percent_of_heat": 3.8}, {"branch": 2, "at": "q = (1/9, 1/9, 1/9)", "equivalent_wavevectors": 8, "frequency_cm-1": 19, "speed_km_per_s": 3.0, "lifetime_ps": 61, "percent_of_heat": 3.8}, {"branch": 2, "at": "q = (2/9, 2/9, 0)", "equivalent_wavevectors": 12, "frequency_cm-1": 36, "speed_km_per_s": 3.4, "lifetime_ps": 38, "percent_of_heat": 3.6}, {"branch": 2, "at": "q = (1/3, 1/9, 1/9)", "equivalent_wavevectors": 24, "frequency_cm-1": 40, "speed_km_per_s": 3.1, "lifetime_ps": 25, "percent_of_heat": 3.5}], "heat_capacity_weighted_anharmonic_linewidth_percent_of_frequency": 1.9, "cubic_forces_at_classical_thermal_displacements_percent_of_harmonic": 26, "four_phonon_percent_of_heat_carrying_phonons_scattering": 6, "tunnelling_percent_of_conductivity": 6}, "ground_state": {"method": "r²SCAN", "program": "dft", "energy_above_hull_meV_per_atom": 13, "magnetic_order": "ferrimagnetic"}, "notes_on_the_results": {"notes": ["Its phonons live so long that scattering by electrons, which is left out, may well dominate. So the conductivity may be several times too high, and fall too fast with temperature.", "The conductivity would be 6% higher without four-phonon scattering, and 1% lower in the relaxation-time approximation.", "Our own correction for the longest sound waves, which phono3py's mesh samples poorly, gives 13% of the conductivity.", "The grains' walls are taken to scatter every phonon. The conductivity in grains includes 0.30 W/(m K) of tunnelling, which was calculated again with the walls' scattering added to the modes' widths.", "Tunnelling isn't calculated again for the mean values without four-phonon scattering and with one isotope of each element, but is held at 0.30 W/(m K).", "By the fitted force constants, the lowest optical mode at Γ is 125 cm⁻¹, with 44% of its kinetic energy on Ga, 28% on S (15% on S2 and 13% on S1) and 25% on Cr; and the lowest mode of the waves that double the cell, at L, is 71 cm⁻¹, moving the atoms mostly across the wavevector, with 44% of its kinetic energy on S (26% on S2 and 19% on S1) and 40% on Cr. A mode can be low because its atoms are heavy, so these shares needn't show which atom is held most loosely.", "A separate calculation of its harmonic spectrum, by frozen waves, found no imaginary mode at its own wavevectors.", "The remaining notes are on the crystal's structure and ground state.", "The ground state's Fermi level lies about 1.0 eV above a gap of about 0.4 eV, with 1 electron between them for every 14 atoms."]}, "run_times": {"this_property": ["Drawing of randomly displaced supercells: 1 s on 4 vCPUs (AMD EPYC).", "r²SCAN single point, 60 runs (spin-polarised): from 31 s (42 atoms, 24 k-points) to 3.6 min (70 atoms, 50 k-points) on 16 vCPUs, summing to 72 min.", "phono3py and FourPhonon, phonon Boltzmann transport with three-phonon scattering and randomly sampled four-phonon processes, after a fit of force constants to given forces (14 atoms, 729 three-phonon q-points): 84 s on 16 vCPUs (AMD EPYC).", "Together these used 20 vCPU-hours."]}}